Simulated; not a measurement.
{"fragment": "SiH2CH3", "formula": "SiCH5", "covered_by": "Si*, 18 in the cell, or 16.1 a nm²", "face": "CoSi₂(111)", "about": "Part of a network of reactions for the thermal atomic layer deposition of CoSi2 on itself. The slab was cut from the crystal at rev-vdW-DF2's lattice (a = 5.349 Å), and is 10.7 Å thick, with its lowest 50% of atoms held and Si outermost. In rev-vdW-DF2 it had the lowest surface energy of 18 endings of 9 low-index faces that aren't polar, each in its smallest cell, at chemical potentials midway between those of the film's equilibria with its two neighbouring solids. In rev-vdW-DF2's tests of this slab with Cl, CO and an adatom, a finer k-mesh than the energies' moved an energy of adsorption by up to 0.02 eV (1.6%), a wider cell (where the site was the same) by 0.01 eV (1.2%), and more held layers by 0.09 eV (7.5%), where the percentages are of those energies' mean size.", "method": "Plane-wave PAW DFT in our DFT code. rev-vdW-DF2 made the structures and vibrations, from starts that learned potentials proposed, and r²SCAN+rVV10, optB88-vdW and RPBE are single points on those structures. optB88-vdW is close kin to rev-vdW-DF2, so their agreement shows little. RPBE has no dispersion, so it binds large fragments too weakly, to the slab and to each other. A star marks what is adsorbed. Energies are electronic, with no zero-point energy unless they say so. PET-MAD ran with D3 dispersion. The slab is Co36Si72, with its lowest 54 atoms held, in a cell of 1.12 nm² by 30 Å, with a dipole correction. Its k-mesh is 2×2 shifted for structures and 3×3 shifted for energies, which are extrapolated from a Gaussian smearing of 0.2 eV. Each energy had a search for lower electronic states. rev-vdW-DF2's also tested for a magnet, and the other methods have spin only where it found one. In a bond or a structure the slab's atoms are marked (s) and the layer's (l), and z is from the slab's highest atom under the layer alone. Atoms count as bonded within 1.22 times the sum of their covalent radii plus 0.1 Å, and hollows of different stacking aren't told apart. Wavenumbers are with the slab held still, so by the reduced mass the stretch of a bond to one of its atoms is too low, by up to about half where that atom is much the lighter. The layer is held still too, so the stretch of a heavy atom's bond to one of its light atoms can be several times too low. The layer serves as the surface. Its atoms stay near their places in the lowest arrangement found in which all touch the slab, and none of the slab's moves by over about 1.8 Å. Each energy is taken against that layer alone. Whatever the equation names is added to the whole layer. Whether such a layer would form, or last at a process's temperature, isn't tested here.", "the_layer_alone_in_rev-vdW-DF2": {"copies_by_their_bonds": {"Si to 1 Si": 9, "Si to 1 Co and 3 Si": 9}, "contacts_of_bonding_length_between_copies": {"Si–Si": 27}}, "known_errors": ["Against 9 binding energies of H, O and small molecules on Ru, Rh and Ir, derived from measurements, the mean absolute error was 0.33 eV (29% of the mean size) in rev-vdW-DF2, 0.49 (43%) in r²SCAN+rVV10, 0.33 (29%) in optB88-vdW and 0.29 (25%) in RPBE. In rev-vdW-DF2, all of them were too strong. RPBE's error is mostly that of NH₃ and two alkanes, which it binds too weakly or not at all. In rev-vdW-DF2, 7 differences between them of over 0.2 eV (0.61 on average) were 25% off, and 100% had the right sign. So rev-vdW-DF2 missed our pass mark (0.2 eV and 25%, with differences under 50% off and 85% right in sign). Trends between faces are barely tested. No measured case had a halogen, a precursor or a large ligand, or was on Mo or a compound.", "That check is of clean faces. Among spectators only two values were checked, water's binding among O on Ru and CO's barrier to burning among O on Rh (with 0.44 of a layer, against the measured 0.5), and the mean absolute error was 0.18 eV (20% of the mean size) in rev-vdW-DF2, 0.33 (37%) in r²SCAN+rVV10, 0.18 (21%) in optB88-vdW and 0.27 (30%) in RPBE. These are too few for a pass.", "A lower arrangement may exist. A fragment that is no step's reactant has seldom had such a start.", "Of 161 random states and tops on covered faces, a search twice as long from another seed found one lower by over 0.1 eV for 29 (18%), by 1.12 eV at most, and only a higher one for 25. It found one for 1 of the 2 that had none.", "In 14 random cases with no spin in the narrower cells, VASP's r²SCAN+rVV10 gave the saddles' heights over their two ends within 0.008 eV of this program's on average (1.0% of their mean size), and 0.04 eV at worst."], "search": "The learned potential PET-MAD relaxed 40 starts, and then 16 changes to the lowest. Another learned potential relaxed the lowest again, with more starts. DFT relaxed 5 of the proposed structures.", "reaction": "CH4(g) + SiH4(g) → SiH2CH3* + 1.5 H2(g)", "its_energy_eV": {"covered": {"rev-vdW-DF2": -0.55, "r²SCAN+rVV10": -0.63, "optB88-vdW": -0.58, "RPBE": 0.0, "range": "0.63 eV, 143% of their mean size (0.08 eV without RPBE)", "signs": "too near zero to tell"}, "clean": {"rev-vdW-DF2": -0.63, "r²SCAN+rVV10": -0.75, "optB88-vdW": -0.58, "RPBE": 0.01}}, "rise_from_the_clean_face_eV": {"rev-vdW-DF2": 0.09, "r²SCAN+rVV10": 0.12, "optB88-vdW": 0.0, "RPBE": -0.01, "range": "0.13 eV, of values near zero (0.12 eV without RPBE)", "signs": "too near zero to tell"}, "in_rev-vdW-DF2": {"bonded": "Si to 1 Si", "bonded_on_the_clean_face": "Si to 1 Co and 1 Si", "bonds_to_the_slab_Å": {"Si5–Si(l)": [2.37]}, "own_bonds_Å": {"C1–H2": 1.1, "C1–H3": 1.1, "C1–H4": 1.1, "C1–Si5": 1.88, "Si5–H6": 1.5, "Si5–H7": 1.5}, "bader_charge_e": 0.21, "bader_charges_e": {"C1": -0.72, "H2": 0.02, "H3": 0.02, "H4": 0.02, "Si5": 2.16, "H6": -0.65, "H7": -0.65}, "work_function_eV": {"the_layer_alone": 5.13, "with_it": 4.74}, "wavenumbers_cm-1": "32 57 63 148 167 275 409 580 647 689 833 861 896 1239 1400 1405 2127 2136 2943 3020 3024", "structure_Å": "C1 0.00 0.00 5.78; H2 0.09 1.06 5.49; H3 -0.12 -0.06 6.87; H4 0.93 -0.51 5.50; Si5 -1.48 -0.80 4.94; H6 -2.75 -0.11 5.29; H7 -1.60 -2.25 5.30; Si(l) -1.33 -0.72 2.57"}, "run_times": ["a search for a fragment's layers with the learned potential PET-MAD (134 atoms): 4,875 s on 16 vCPUs (AMD EPYC).", "anneals by molecular dynamics, and relaxations with a learned potential, and not DFT (126 atoms): 145 s on one shared H100.", "relaxations with a learned potential, and not DFT, 2 runs (126 to 133 atoms): 2 to 10 s each on one shared H100.", "rev-vdW-DF2 relaxation of a slab in our DFT code, 8 runs (126 to 133 atoms): 55 to 373 s each on 16 vCPUs (AMD EPYC, Intel Xeon).", "rev-vdW-DF2 single point on a slab in our DFT code, with a search for lower electronic states, 4 runs (126 to 133 atoms): 33 to 470 s each on 16 vCPUs (AMD EPYC).", "a search for a fragment's poses with the learned potential PET-MAD (133 atoms): 317 s on 16 vCPUs (Intel Xeon).", "r²SCAN+rVV10 single point on a slab in our DFT code, with a search for lower electronic states, 2 runs (126 to 133 atoms): 220 to 437 s each on 16 vCPUs (AMD EPYC, Intel Xeon).", "optB88-vdW single point on a slab in our DFT code, with a search for lower electronic states, 2 runs (126 to 133 atoms): 64 to 105 s each on 16 vCPUs (AMD EPYC, Intel Xeon).", "RPBE single point on a slab in our DFT code, with a search for lower electronic states, 2 runs (126 to 133 atoms): 60 to 77 s each on 16 vCPUs (AMD EPYC, Intel Xeon).", "rev-vdW-DF2 force constants of an adsorbate by finite differences in our DFT code, 2 runs (133 atoms): 375 to 714 s each on 16 vCPUs (AMD EPYC, Intel Xeon)."]}